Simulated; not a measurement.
{"material": "amorphous SiO₂/largely crystalline HfO₂ with an oxide layer of 50% Ga and 50% Ta", "family": "dipole layers between amorphous silica and largely crystalline hafnia", "design": {"dopant": "Ta", "codopant": "Ga", "share": 50}, "added_cations_1e14_per_cm2": {"Ga": 3.63, "Ta": 3.63}, "method": "Learned potentials made this structure. NEP89 quenched the two films, and PET-MAD relaxed them, and then, with every mass set to 25 u, melted the middle of the stack at 5000 K, held it at 3200 K for 4.5 ps, cooled it to 1400 K in 9 ps and then to 100 K, and relaxed it. r²SCAN at 500 eV (PAW, Γ point, dipole correction) then relaxed it for up to 12 steps, towards 0.12 eV/Å. Atoms tagged 0 stayed where the potentials put them, and those tagged 2 moved as one body. The undoped stacks' and crystalline oxides' values were calculated beforehand in the DFT code, with the same PAW files. A threshold shift is the vacuum step of a blank, which is the same stack with a layer of HfO₂, less this stack's.", "check_against_measurements": "This method missed its check: for six elements, differences between mean shifts were 0.32 V off, where 0.25 was allowed and predicting no change gives 0.44. That supports a large change's direction, and not its size. The other quantities are unchecked. No measured shift was compared for Ga.", "limits": "There is no silicon channel, gate metal or fixed charge, and the layer was put at the interface by hand. The potentials have no explicit long-range electrostatics. PET-MAD's energies favour large dipoles more than r²SCAN's do, so it probably exaggerates differences between layers. The slab's free faces can set its gap. The melt's height is fixed by an assumed volume for each oxide, which the added thickness mostly repeats.", "note": "This is one small glass. Its step scatters from glass to glass by 0.6 to 1.2 V, depending on the layer, so only the mean of many is a prediction. A state's shares are as the DFT code divides it among the atoms, and another division would give other shares.", "zero_of_the_shifts": "The blank only adds HfO₂ to HfO₂, which should shift nothing, yet its vacuum step lies 0.26 ± 0.05 V from that of the stack with no layer, for an unknown cause. So the zero of these shifts is unsure by about that much, and those from the blank were mostly more negative than the measured ones.", "threshold_shift_of_all_cells_V": {"mean": 0.022, "standard_error": 0.058, "cells": 127, "mean_from_the_stack_with_no_layer": 0.29}, "r2SCAN": {"vacuum_step_hafnia_less_silica_eV": -1.944, "slab_gap_eV": 3.734, "highest_filled_state_shares": {"O": 0.96, "Si": 0.03, "Hf": 0.0, "Ga": 0.0, "Ta": 0.0}, "lowest_empty_state_shares": {"O": 0.37, "Si": 0.0, "Hf": 0.07, "Ga": 0.0, "Ta": 0.56}, "threshold_shift_V": 1.196, "largest_force_left_eV_per_angstrom": 0.029, "dopants": {"Ga": {"effective_coordination_number": 3.94, "oxygen_bond_angstrom": 1.85, "share_of_its_oxygens_on_Si": 0.43, "share_of_its_oxygens_on_Hf": 0.5}, "Ta": {"effective_coordination_number": 4.67, "oxygen_bond_angstrom": 1.924, "share_of_its_oxygens_on_Si": 0.22, "share_of_its_oxygens_on_Hf": 0.72}}, "Si_O_Si_bridges": 44, "oxygens_on_one_Si": 9, "O_O_bonds": 0}, "structure_from_the_learned_potentials": {"cell_angstrom": [10.5, 10.5, 29.0], "elements": "O Si Si O Si Si O O O O O O O O Si Si O Si O O Si O Si O O O O O O O O O Si Si Si Si O Si O O O O O O O O O Si Si Si O O Si O Si Si Si O O Si O Si O O O O O O O O Si O O O O Hf O Hf Hf O O Hf O O Hf O O O O O O O O O Hf O O O O Hf Hf O Hf Hf Hf O O Hf O Hf O O Hf Hf Hf O Hf O Hf Hf O Hf O O O O O O O O O O O O Hf O O Hf O O Hf Hf O O O O O O O Ga O Ga O O O Ta Ta O Ta Ta O O O O O O Ga Ga", "tags": "001111010100100111101010100001111000001110011111100001000101111000001001212112212111211222221112121212211222212222211212111111122121111222211212111111111111111111111111", "positions_angstrom": [[3.792, 8.636, 7.603], [7.759, 6.128, 5.87], [9.733, 1.199, 9.377], [5.599, 8.91, 12.352], [0.037, 8.771, 8.896], [2.126, 9.551, 11.103], [2.529, 9.743, 5.674], [4.163, 4.868, 9.738], [0.84, 8.974, 7.477], [9.688, 7.387, 8.907], [9.82, 1.981, 8.005], [0.315, 0.647, 5.985], [1.004, 8.801, 10.189], [5.934, 2.507, 5.579], [5.158, 8.145, 8.344], [4.603, 3.662, 15.033], [8.581, 3.58, 12.01], [3.196, 1.094, 9.03], [4.543, 3.766, 11.915], [5.305, 6.587, 7.962], [0.724, 1.55, 11.936], [7.894, 6.068, 7.481], [5.36, 5.062, 12.47], [7.062, 10.428, 5.534], [5.875, 2.708, 9.956], [6.581, 5.103, 5.422], [7.075, 1.338, 7.731], [5.059, 8.904, 5.296], [7.426, 7.683, 5.461], [5.018, 8.062, 9.96], [3.081, 8.452, 11.77], [6.31, 0.059, 9.932], [8.332, 5.065, 11.359], [0.003, 4.905, 6.008], [1.467, 10.311, 6.758], [2.9, 5.617, 5.803], [6.392, 8.9, 7.601], [5.436, 4.038, 5.887], [5.504, 4.567, 14.035], [4.591, 6.458, 12.226], [8.42, 1.682, 10.207], [0.161, 3.307, 5.855], [8.515, 2.015, 5.682], [6.771, 5.307, 11.712], [1.72, 0.309, 12.106], [0.484, 1.684, 10.322], [3.15, 2.442, 9.99], [8.407, 2.005, 11.794], [6.085, 1.357, 9.019], [7.073, 1.446, 6.113], [10.377, 5.223, 7.607], [4.625, 1.343, 8.311], [3.629, 8.592, 5.967], [8.664, 5.037, 9.755], [6.535, 8.962, 5.962], [9.963, 1.967, 6.385], [4.356, 5.309, 8.226], [1.08, 2.878, 12.811], [9.2, 5.596, 5.287], [4.432, 3.38, 10.357], [3.087, 10.326, 10.009], [4.598, 7.952, 11.555], [9.606, 10.104, 9.114], [1.372, 5.433, 5.335], [4.016, 4.548, 5.216], [2.956, 5.472, 7.428], [5.168, 4.098, 7.502], [2.117, 0.875, 7.832], [9.698, 1.25, 12.49], [3.246, 7.139, 5.395], [9.157, 5.873, 8.46], [7.251, 1.123, 12.544], [4.358, 7.461, 23.784], [9.508, 3.741, 18.144], [0.86, 10.275, 23.74], [6.272, 0.059, 19.714], [2.358, 9.361, 17.928], [0.86, 3.655, 22.25], [4.36, 8.907, 22.262], [2.803, 1.895, 17.771], [6.112, 5.07, 21.768], [2.669, 5.473, 19.789], [8.072, 6.521, 19.526], [4.664, 9.351, 19.804], [4.359, 3.654, 22.252], [6.203, 4.232, 18.205], [2.802, 6.975, 18.243], [6.112, 10.32, 21.778], [0.859, 5.02, 23.724], [7.858, 10.274, 23.739], [7.862, 5.021, 23.725], [2.61, 5.069, 21.769], [7.886, 4.064, 20.172], [7.802, 9.173, 20.064], [0.915, 7.996, 18.499], [7.857, 2.217, 23.78], [10.338, 6.214, 17.808], [7.857, 7.461, 23.783], [5.668, 1.659, 18.524], [6.109, 6.316, 23.354], [7.771, 7.948, 18.116], [4.358, 2.215, 23.783], [0.86, 8.908, 22.265], [0.926, 2.872, 18.138], [7.715, 2.829, 18.501], [2.61, 2.54, 21.967], [9.61, 7.794, 21.973], [7.86, 8.908, 22.263], [9.608, 10.32, 21.783], [6.167, 5.628, 19.695], [6.109, 7.794, 21.972], [2.609, 10.321, 21.78], [9.609, 6.315, 23.355], [9.608, 1.073, 23.364], [2.609, 6.316, 23.354], [0.671, 9.138, 20.147], [9.723, 5.234, 19.623], [0.86, 2.217, 23.779], [9.629, 10.35, 19.657], [6.109, 1.069, 23.361], [0.688, 8.61, 12.811], [0.73, 9.139, 14.706], [4.385, 6.358, 20.165], [4.302, 4.65, 16.331], [0.892, 6.511, 19.985], [10.11, 4.783, 14.92], [0.197, 1.195, 18.726], [9.609, 2.542, 21.969], [4.364, 10.273, 23.736], [9.613, 8.959, 18.08], [4.361, 5.02, 23.725], [5.884, 7.201, 18.285], [0.904, 3.884, 20.008], [2.04, 10.478, 15.219], [4.32, 8.561, 17.976], [9.61, 5.069, 21.767], [6.108, 2.541, 21.968], [7.858, 3.656, 22.25], [2.61, 7.795, 21.972], [4.15, 3.786, 19.952], [4.35, 3.217, 18.065], [2.609, 1.071, 23.362], [8.016, 1.254, 19.718], [0.86, 7.461, 23.784], [9.709, 10.31, 14.907], [0.89, 2.778, 16.06], [6.67, 9.729, 17.779], [8.33, 9.216, 12.345], [1.079, 7.526, 16.153], [2.702, 0.318, 16.822], [8.129, 6.758, 16.542], [9.56, 7.822, 12.598], [6.812, 10.37, 14.893], [9.277, 6.176, 11.992], [4.498, 10.261, 16.768], [9.837, 6.368, 15.88], [6.234, 0.696, 16.393], [2.078, 5.433, 14.89], [2.918, 6.104, 16.445], [1.291, 3.688, 14.541], [7.753, 1.699, 16.823], [5.245, 2.381, 15.845], [9.565, 7.602, 14.5], [4.05, 7.441, 16.082], [2.474, 4.507, 17.931], [3.17, 3.178, 14.477], [6.764, 9.987, 11.553], [8.328, 10.42, 13.807]]}, "structure_after_r2SCAN": {"cell_angstrom": [10.5, 10.5, 29.0], "elements": "O Si Si O Si Si O O O O O O O O Si Si O Si O O Si O Si O O O O O O O O O Si Si Si Si O Si O O O O O O O O O Si Si Si O O Si O Si Si Si O O Si O Si O O O O O O O O Si O O O O Hf O Hf Hf O O Hf O O Hf O O O O O O O O O Hf O O O O Hf Hf O Hf Hf Hf O O Hf O Hf O O Hf Hf Hf O Hf O Hf Hf O Hf O O O O O O O O O O O O Hf O O Hf O O Hf Hf O O O O O O O Ga O Ga O O O Ta Ta O Ta Ta O O O O O O Ga Ga", "tags": "001111010100100111101010100001111000001110011111100001000101111000001001212112212111211222221112121212211222212222211212111111122121111222211212111111111111111111111111", "positions_angstrom": [[3.792, 8.636, 7.603], [7.759, 6.128, 5.87], [9.817, 1.23, 9.399], [5.919, 8.825, 12.318], [0.089, 8.747, 8.905], [2.07, 9.478, 11.229], [2.529, 9.743, 5.674], [4.158, 4.881, 9.738], [0.84, 8.974, 7.477], [9.668, 7.404, 8.903], [9.82, 1.981, 8.005], [0.315, 0.647, 5.985], [1.144, 8.666, 10.11], [5.934, 2.507, 5.579], [5.158, 8.145, 8.344], [4.977, 3.781, 14.934], [8.563, 3.716, 12.039], [3.188, 1.076, 9.06], [4.628, 3.828, 11.896], [5.305, 6.587, 7.962], [0.839, 1.67, 11.949], [7.894, 6.068, 7.481], [5.461, 5.152, 12.355], [7.062, 10.428, 5.534], [5.902, 2.737, 9.933], [6.581, 5.103, 5.422], [7.075, 1.338, 7.731], [5.059, 8.904, 5.296], [7.426, 7.683, 5.461], [5.036, 8.112, 9.953], [3.316, 8.673, 11.897], [6.372, 0.107, 9.966], [8.371, 5.175, 11.323], [0.003, 4.905, 6.008], [1.467, 10.311, 6.758], [2.9, 5.617, 5.803], [6.392, 8.9, 7.601], [5.436, 4.038, 5.887], [5.822, 4.67, 13.885], [4.63, 6.523, 12.214], [8.519, 1.762, 10.22], [0.161, 3.307, 5.855], [8.515, 2.015, 5.682], [6.793, 5.455, 11.496], [1.728, 0.367, 12.225], [0.564, 1.738, 10.345], [3.188, 2.449, 10.008], [8.447, 2.149, 11.78], [6.088, 1.367, 9.017], [7.073, 1.446, 6.113], [10.377, 5.223, 7.607], [4.625, 1.343, 8.311], [3.629, 8.592, 5.967], [8.751, 5.02, 9.754], [6.535, 8.962, 5.962], [9.963, 1.967, 6.385], [4.356, 5.309, 8.226], [1.311, 2.992, 12.774], [9.2, 5.596, 5.287], [4.461, 3.399, 10.348], [2.971, 10.369, 10.084], [4.748, 8.032, 11.566], [9.726, 10.122, 9.216], [1.372, 5.433, 5.335], [4.016, 4.548, 5.216], [2.956, 5.472, 7.428], [5.168, 4.098, 7.502], [2.117, 0.875, 7.832], [9.783, 1.489, 12.541], [3.246, 7.139, 5.395], [9.157, 5.873, 8.46], [7.35, 1.208, 12.514], [4.89, 7.714, 23.674], [10.034, 3.965, 18.054], [1.393, 10.528, 23.629], [6.796, 0.293, 19.61], [2.864, 9.585, 17.85], [1.392, 3.909, 22.139], [4.893, 9.16, 22.152], [3.317, 2.11, 17.626], [6.644, 5.324, 21.658], [3.181, 5.707, 19.68], [8.609, 6.756, 19.395], [5.203, 9.566, 19.691], [4.892, 3.908, 22.141], [6.71, 4.462, 18.082], [3.287, 7.186, 18.13], [6.644, 10.573, 21.668], [1.391, 5.274, 23.614], [8.39, 10.528, 23.629], [8.394, 5.275, 23.614], [3.142, 5.322, 21.658], [8.399, 4.309, 20.056], [8.327, 9.408, 19.97], [1.421, 8.238, 18.391], [8.39, 2.47, 23.67], [10.872, 6.443, 17.688], [8.39, 7.715, 23.673], [6.178, 1.883, 18.42], [6.641, 6.57, 23.244], [8.301, 8.201, 18.006], [4.89, 2.468, 23.672], [1.392, 9.162, 22.154], [1.445, 3.079, 18.045], [8.232, 3.069, 18.382], [3.143, 2.794, 21.857], [10.142, 8.047, 21.863], [8.392, 9.161, 22.153], [10.141, 10.574, 21.673], [6.699, 5.858, 19.568], [6.641, 8.047, 21.861], [3.141, 10.575, 21.67], [10.141, 6.569, 23.244], [10.14, 1.327, 23.253], [3.142, 6.57, 23.244], [1.194, 9.374, 20.04], [10.253, 5.47, 19.512], [1.392, 2.47, 23.669], [10.147, 10.579, 19.562], [6.641, 1.323, 23.251], [0.992, 8.659, 12.488], [1.259, 9.325, 14.426], [4.912, 6.601, 20.006], [4.74, 4.806, 16.215], [1.401, 6.745, 19.884], [10.523, 4.953, 14.881], [0.737, 1.418, 18.661], [10.141, 2.795, 21.859], [4.896, 10.526, 23.626], [10.136, 9.208, 17.982], [4.893, 5.274, 23.615], [6.43, 7.436, 18.16], [1.432, 4.118, 19.906], [2.557, 10.58, 15.12], [4.802, 8.725, 17.899], [10.143, 5.322, 21.657], [6.64, 2.795, 21.858], [8.39, 3.909, 22.14], [3.142, 8.048, 21.862], [4.666, 4.019, 19.842], [4.86, 3.427, 17.955], [3.142, 1.325, 23.252], [8.537, 1.492, 19.586], [1.392, 7.714, 23.673], [10.248, 10.441, 14.725], [1.288, 2.908, 15.987], [7.262, 10.002, 17.695], [8.632, 9.382, 12.268], [1.571, 7.77, 15.991], [3.22, 0.504, 16.703], [8.671, 7.052, 16.411], [9.792, 7.931, 12.454], [7.358, 10.524, 14.863], [9.29, 6.297, 11.974], [5.017, 10.426, 16.71], [10.36, 6.599, 15.758], [6.742, 0.907, 16.313], [2.49, 5.576, 14.809], [3.365, 6.287, 16.331], [1.659, 3.826, 14.471], [8.231, 1.978, 16.685], [5.681, 2.537, 15.741], [10.117, 7.769, 14.314], [4.535, 7.593, 15.98], [2.964, 4.732, 17.83], [3.526, 3.284, 14.437], [6.947, 10.068, 11.569], [8.792, 10.596, 13.693]]}, "run_times": ["melt and quench of 2 cells with the learned potential PET-MAD, 64 runs (168 atoms): 1,980 to 5,431 s each on 4 vCPUs (AMD EPYC, Intel Xeon).", "r²SCAN relaxation, 128 runs (168 atoms): 87 to 1,129 s each on 16 vCPUs (AMD EPYC, Intel Xeon).", "HSE06 single point, 4 runs (168 atoms): 411 to 964 s each on 16 vCPUs (AMD EPYC, Intel Xeon)."]}